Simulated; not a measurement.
{"material": "amorphous C₆₃Si₃₇ at 2.143 g/cm³", "nominal_atomic_percent": {"C": 63.0, "Si": 37.0}, "how_its_cells_were_made": "Learned potentials (NEPs) cooled 6 melts of about 100 atoms (starting temperature 3500 to 4100 K) at 7.7 to 31 K/ps, at the stated density. Of several coolings of each, the amorphous one of lowest energy was annealed by the learned potential PET-MAD. The amorphous ones were 6 from NEP89. VASP, in r²SCAN+rVV10 without spin, then relaxed each glass's atoms at 0 K. Springs hindered gas molecules from forming while it was hot. The density is an input. So fast a quench leaves far more dangling bonds than a real film has, and the composition may really crystallise or unmix.", "cell": "Number 6 of 6. One cell's values scatter about the glass's.", "atoms_in_the_cell": {"C": 63, "Si": 37}, "structure": {"method": "A learned potential's quench, last relaxed in r²SCAN+rVV10 by our DFT code.", "cubic_cell_side_angstrom": 11.164, "positions_angstrom": {"C": [[1.82, 9.63, 1.29], [0.7, 3.52, 9.97], [3.01, 8.24, 10.76], [7.75, 4.62, 2.89], [2.47, 8.45, 0.92], [7.43, 4.63, 8.16], [0.22, 1.13, 0.91], [3.5, 4.11, 4.08], [4.65, 3.51, 3.69], [2.39, 3.24, 1.38], [7.2, 4.1, 6.9], [5.61, 1.73, 7.66], [3.05, 10.95, 4.91], [2.05, 3.43, 7.07], [0.71, 4.91, 3.43], [2.36, 7.41, 1.98], [7.19, 8.23, 9.82], [3.69, 0.52, 4.13], [11.11, 9.93, 2.99], [9.24, 7.63, 1.99], [2.69, 10.18, 5.99], [6.87, 1.36, 8.08], [1.13, 7.77, 4.46], [5.84, 1.4, 2.15], [4.33, 0.99, 7.8], [3.6, 7.13, 10.2], [5.63, 2.85, 4.61], [8.02, 4.23, 5.71], [0.01, 5.95, 6.58], [1.63, 8.08, 3.1], [4.79, 5.79, 7.82], [9.76, 1.09, 0.8], [1.0, 10.07, 9.73], [3.15, 1.22, 8.52], [2.79, 6.08, 1.67], [5.93, 10.27, 5.91], [7.08, 6.89, 9.93], [7.91, 0.2, 5.06], [9.91, 0.92, 8.89], [6.51, 11.15, 4.96], [11.06, 9.42, 7.38], [8.51, 10.81, 6.29], [5.86, 4.19, 0.63], [1.37, 2.12, 6.99], [9.41, 7.34, 3.26], [1.8, 1.05, 7.86], [5.19, 4.8, 10.78], [10.07, 1.82, 5.98], [9.07, 7.8, 0.71], [9.13, 5.04, 5.5], [3.46, 2.61, 0.87], [5.3, 0.79, 10.85], [10.71, 4.17, 1.26], [5.65, 0.93, 0.95], [9.92, 5.39, 6.65], [1.14, 9.37, 2.52], [9.84, 5.85, 9.74], [4.4, 9.18, 8.34], [11.12, 6.74, 9.6], [10.74, 4.74, 2.7], [4.43, 4.85, 6.89], [2.16, 7.79, 7.8], [0.12, 1.99, 6.36]], "Si": [[10.5, 8.55, 4.14], [3.48, 5.59, 11.12], [10.9, 8.65, 9.28], [1.47, 11.02, 0.13], [10.15, 2.82, 9.39], [0.05, 5.15, 10.79], [7.65, 4.43, 1.1], [6.14, 9.45, 8.95], [7.26, 9.5, 6.9], [2.37, 4.58, 2.7], [10.45, 0.47, 2.47], [4.99, 3.06, 1.84], [9.09, 1.49, 4.32], [2.59, 9.17, 9.22], [8.73, 1.15, 7.43], [6.09, 5.48, 9.18], [5.4, 1.07, 3.94], [8.86, 9.01, 10.49], [0.8, 2.9, 0.61], [1.94, 4.21, 8.73], [3.45, 1.26, 10.57], [5.55, 3.31, 6.5], [9.25, 4.79, 8.34], [8.5, 6.24, 10.97], [8.98, 0.23, 10.47], [3.89, 7.33, 8.29], [1.03, 6.34, 8.13], [6.72, 0.41, 9.7], [4.31, 10.37, 6.87], [1.52, 8.82, 6.37], [9.21, 5.46, 3.59], [9.3, 2.96, 0.5], [0.34, 11.08, 8.35], [1.05, 5.95, 5.01], [2.88, 4.59, 5.81], [7.42, 3.4, 4.16], [9.66, 9.37, 6.21]]}}, "density": {"method": "It's an input.", "g_per_cm3": 2.14}, "pressure": {"method": "The static pressure at that density, in r²SCAN+rVV10 by our DFT code.", "known_error": "It was within 1.5 GPa of VASP's in 19 films. It depends on the quench, and isn't a prediction of a deposited film's stress.", "gpa": -4.3}, "thermal_conductivity": {"method": "Calculated by the harmonic theory of Allen and Feldman, in r²SCAN+rVV10 without spin, by our plane-wave PAW DFT code. That relaxed the cell's atoms again at its volume, to 0.003 eV/Å, and found its force constants by perturbation theory, at 500 eV and the k-point (¼, ¼, ¼). They were interpolated to 4×4×4 wavevectors. The long-ranged forces of the Born charges are left out in this cell, where the filled and empty levels at that k-point, which may be a defect's, lie within 0.5 eV, and the levels there are smeared by 0.05 eV. A mode's diffusivity sums its couplings to the others by the heat flux, and we gave that sum's delta function a Gaussian's standard deviation of 1.7 meV, which is four spacings of the lower half of the modes. The modes have Bose–Einstein statistics, and the structure is frozen at every temperature. Anharmonicity, the long free paths of sound waves, any electrons' heat and a film's interfaces are left out.", "known_error": "It failed its check, and can read far too low. For 17 films of silicon nitride, silicon and carbon at room temperature, it gave a median 0.7 of the measured value, and 0.4 to 1.0 for eight in ten. It told them apart no better than one constant does. Hydrogenated silicon came out at a third of the measured value, and a bulk diamond-like carbon at under a tenth. Three carbon films read 0.8 to 1.5 at room temperature, and 0.4 to 0.9 at 100 K.", "cautions": ["Some of these results are doubtful; see the notes after them."], "at_300_k_w_per_m_k": 0.928, "along_x_y_and_z_at_300_k_w_per_m_k": [0.941, 0.812, 1.03], "by_temperature_w_per_m_k": {"100 K": 0.401, "150 K": 0.617, "200 K": 0.764, "250 K": 0.862, "300 K": 0.928, "400 K": 1.01, "500 K": 1.05, "600 K": 1.07}, "notes_on_the_results": {"cautions": ["In this cell, halving or doubling the Gaussian changes the value at 100 K by 13%."]}}, "notes_on_the_results": {"remarks": ["The cells that count have small voids, as 2% of their volume lies over 2.5 Å from any atom."]}, "run_times": ["r²SCAN+rVV10 relaxation, perturbation theory and Allen–Feldman sums in our DFT code (100 atoms): 1,019 s on 16 vCPUs (Intel Xeon)."]}